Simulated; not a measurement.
{"series": "on hydroxylated β-Ga₂O₃(010), with 5.8 terminal OH and 5.8 bridging OH per nm²: first a precursor of Sn binds at O–H and loses NMe₂ as HNMe₂; and in this step H₂O replaces the grafted group's NMe₂ with OH, releasing HNMe₂", "what_changes": "the rest of the precursor", "about": "These values are gathered from the members' own records, and the series may have further members that aren't given here. A pair of members is compared in the methods that have both. The methods disagree on it if two put it in opposite orders, each by more than any stated margin, and it's otherwise too close to tell if one is within that margin. Signs are counted likewise. A percentage is null where the mean size is within the margin. Agreement between methods doesn't show that they're right.", "quantities": [{"quantity": "the barrier from the lowest earlier minimum on the surface to the saddle, in eV"}, {"quantity": "the largest rise on the whole way from the reactants to the products, any desorption included, in eV"}, {"quantity": "the saddle's energy from the gas, in eV"}, {"quantity": "the adsorption energy, in eV", "methods_and_checks": ["Plane-wave PAW DFT on slabs in the DFT code, with no zero-point terms. A learned potential proposed the structures, r²SCAN+rVV10 converged them, and any other method is a single point on those. This sort of step missed our check against measurements. Against 4 measured apparent activation energies, of silanes with silica's OH and of water with Al–CH₃, with zero-point terms added, r²SCAN+rVV10 was off by 0.27 eV on average (31% of their mean size), and too low in 2. On the same structures the error was 0.26 eV (30%) in HSE06-D3(BJ), 0.28 eV (33%) in rev-vdW-DF2, 0.48 eV (56%) in RPBE. Of 5 differences over 0.3 eV between those cases, r²SCAN+rVV10 had the right sign in 3, and was off by 0.45 eV (55%) on average. One reference was measured in supercritical CO₂, and one is our slope through two measured rates. No barrier of a metal precursor, or on a nitride, was checked. As a rough test of energies, one molecule's ligand exchanges in r²SCAN+rVV10 released this share of a whole cycle's measured heat, which includes the film's condensation: 72% for Al₂O₃. RPBE has no dispersion term, so can put a state that dispersion binds, as it does a large adsorbed molecule, far too high. The methods' agreement is therefore also counted without it."], "members": [{"member": "Sn(NMe₂)₄", "note": "Its own record lists a doubt.", "r²SCAN+rVV10": -0.85, "HSE06-D3(BJ)": -0.77, "rev-vdW-DF2": -0.75, "RPBE": -0.28, "ωB97M-V": -0.82}, {"member": "Sn(iPr)(NMe₂)₃", "note": "Its own record lists a doubt. It counts from a metastable form of the surface, which other members may not. Its largest rise ends at a product far above its lowest.", "r²SCAN+rVV10": -1.1, "HSE06-D3(BJ)": -0.94, "rev-vdW-DF2": -0.91, "RPBE": -0.19, "ωB97M-V": -1.01}, {"member": "Sn(tBu)(NMe₂)₃", "note": "Its own record lists a doubt. It counts from a metastable form of the surface, which other members may not.", "r²SCAN+rVV10": -0.88, "HSE06-D3(BJ)": -0.73, "rev-vdW-DF2": -0.68, "RPBE": -0.03, "ωB97M-V": -0.77}, {"member": "SnMe(NMe₂)₃", "note": "Its own record lists a doubt. It counts from a metastable form of the surface, which other members may not.", "r²SCAN+rVV10": -0.88, "HSE06-D3(BJ)": -0.73, "rev-vdW-DF2": -0.69, "RPBE": -0.02, "ωB97M-V": -0.79}], "agreement": {"margin": 0.03, "all methods but RPBE": {"on_each_member's_sign": {"agree": 4, "disagree": 0}, "on_each_pair's_order": {"agree": 3, "disagree": 0, "too_close_to_tell": 3}}, "all methods": {"on_each_member's_sign": {"agree": 2, "disagree": 0, "too_close_to_tell": 2}, "on_each_pair's_order": {"agree": 2, "disagree": 1, "too_close_to_tell": 3}}, "HSE06-D3(BJ) against r²SCAN+rVV10": {"on_each_member's_sign": {"agree": 4, "disagree": 0}, "on_each_pair's_order": {"agree": 3, "disagree": 0, "too_close_to_tell": 3}, "mean_difference": 0.135, "mean_absolute_difference_as_percent_of_the_mean_size": 14.6, "mean_absolute_difference_in_changes_between_members_as_percent_of_their_mean_size": 32.0}, "rev-vdW-DF2 against r²SCAN+rVV10": {"on_each_member's_sign": {"agree": 4, "disagree": 0}, "on_each_pair's_order": {"agree": 3, "disagree": 0, "too_close_to_tell": 3}, "mean_difference": 0.17, "mean_absolute_difference_as_percent_of_the_mean_size": 18.3, "mean_absolute_difference_in_changes_between_members_as_percent_of_their_mean_size": 40.0}, "ωB97M-V against r²SCAN+rVV10": {"on_each_member's_sign": {"agree": 4, "disagree": 0}, "on_each_pair's_order": {"agree": 3, "disagree": 0, "too_close_to_tell": 3}, "mean_difference": 0.08, "mean_absolute_difference_as_percent_of_the_mean_size": 8.6, "mean_absolute_difference_in_changes_between_members_as_percent_of_their_mean_size": 32.0}, "RPBE against r²SCAN+rVV10": {"on_each_member's_sign": {"agree": 2, "disagree": 0, "too_close_to_tell": 2}, "on_each_pair's_order": {"agree": 2, "disagree": 1, "too_close_to_tell": 3}, "mean_difference": 0.797, "mean_absolute_difference_as_percent_of_the_mean_size": 86.0, "mean_absolute_difference_in_changes_between_members_as_percent_of_their_mean_size": 137.3}}}, {"quantity": "the reaction energy, in eV", "methods_and_checks": ["Plane-wave PAW DFT on slabs in the DFT code, with no zero-point terms. A learned potential proposed the structures, r²SCAN+rVV10 converged them, and any other method is a single point on those. This sort of step missed our check against measurements. Against 4 measured apparent activation energies, of silanes with silica's OH and of water with Al–CH₃, with zero-point terms added, r²SCAN+rVV10 was off by 0.27 eV on average (31% of their mean size), and too low in 2. On the same structures the error was 0.26 eV (30%) in HSE06-D3(BJ), 0.28 eV (33%) in rev-vdW-DF2, 0.48 eV (56%) in RPBE. Of 5 differences over 0.3 eV between those cases, r²SCAN+rVV10 had the right sign in 3, and was off by 0.45 eV (55%) on average. One reference was measured in supercritical CO₂, and one is our slope through two measured rates. No barrier of a metal precursor, or on a nitride, was checked. As a rough test of energies, one molecule's ligand exchanges in r²SCAN+rVV10 released this share of a whole cycle's measured heat, which includes the film's condensation: 72% for Al₂O₃. RPBE has no dispersion term, so can put a state that dispersion binds, as it does a large adsorbed molecule, far too high. The methods' agreement is therefore also counted without it."], "members": [{"member": "Sn(NMe₂)₄", "note": "Its own record lists a doubt.", "r²SCAN+rVV10": -0.52, "HSE06-D3(BJ)": -0.53, "rev-vdW-DF2": -0.52, "RPBE": -1.38, "ωB97M-V": -0.43}, {"member": "Sn(iPr)(NMe₂)₃", "note": "Its own record lists a doubt. It counts from a metastable form of the surface, which other members may not. Its largest rise ends at a product far above its lowest.", "r²SCAN+rVV10": -1.22, "HSE06-D3(BJ)": -1.1, "rev-vdW-DF2": -1.11, "RPBE": -1.44, "ωB97M-V": -1.09}, {"member": "Sn(tBu)(NMe₂)₃", "note": "Its own record lists a doubt. It counts from a metastable form of the surface, which other members may not.", "r²SCAN+rVV10": -0.52, "HSE06-D3(BJ)": -0.53, "rev-vdW-DF2": -0.53, "RPBE": -1.34, "ωB97M-V": -0.46}, {"member": "SnMe(NMe₂)₃", "note": "Its own record lists a doubt. It counts from a metastable form of the surface, which other members may not.", "r²SCAN+rVV10": -0.99, "HSE06-D3(BJ)": -0.91, "rev-vdW-DF2": -0.9, "RPBE": -1.59, "ωB97M-V": -0.95}], "agreement": {"margin": 0.03, "all methods but RPBE": {"on_each_member's_sign": {"agree": 4, "disagree": 0}, "on_each_pair's_order": {"agree": 5, "disagree": 0, "too_close_to_tell": 1}}, "all methods": {"on_each_member's_sign": {"agree": 4, "disagree": 0}, "on_each_pair's_order": {"agree": 4, "disagree": 1, "too_close_to_tell": 1}}, "HSE06-D3(BJ) against r²SCAN+rVV10": {"on_each_member's_sign": {"agree": 4, "disagree": 0}, "on_each_pair's_order": {"agree": 5, "disagree": 0, "too_close_to_tell": 1}, "mean_difference": 0.045, "mean_absolute_difference_as_percent_of_the_mean_size": 6.8, "mean_absolute_difference_in_changes_between_members_as_percent_of_their_mean_size": 18.7}, "rev-vdW-DF2 against r²SCAN+rVV10": {"on_each_member's_sign": {"agree": 4, "disagree": 0}, "on_each_pair's_order": {"agree": 5, "disagree": 0, "too_close_to_tell": 1}, "mean_difference": 0.0475, "mean_absolute_difference_as_percent_of_the_mean_size": 6.5, "mean_absolute_difference_in_changes_between_members_as_percent_of_their_mean_size": 17.5}, "ωB97M-V against r²SCAN+rVV10": {"on_each_member's_sign": {"agree": 4, "disagree": 0}, "on_each_pair's_order": {"agree": 5, "disagree": 0, "too_close_to_tell": 1}, "mean_difference": 0.08, "mean_absolute_difference_as_percent_of_the_mean_size": 9.8, "mean_absolute_difference_in_changes_between_members_as_percent_of_their_mean_size": 11.7}, "RPBE against r²SCAN+rVV10": {"on_each_member's_sign": {"agree": 4, "disagree": 0}, "on_each_pair's_order": {"agree": 4, "disagree": 1, "too_close_to_tell": 1}, "mean_difference": -0.625, "mean_absolute_difference_as_percent_of_the_mean_size": 76.9, "mean_absolute_difference_in_changes_between_members_as_percent_of_their_mean_size": 83.3}}}]}